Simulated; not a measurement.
{"step": "CHCHCHCCHCHC* + O* → CCHCHCCHCHC* + OH*", "face": "Rh(211)", "about": "Part of a network of reactions for the thermal atomic layer deposition of Rh on itself. The slab was cut from the crystal at rev-vdW-DF2's lattice (a = 3.811 Å), and is 8.4 Å thick, with its lowest 50% of atoms held. It has (111) terraces three atoms wide, between (100) steps. In rev-vdW-DF2's tests of this slab with Cl, CO and an adatom, a finer k-mesh than the energies' moved an energy of adsorption by up to 0.02 eV (1.3%), a wider cell (where the site was the same) by 0.006 eV (0.4%), and more held layers by 0.03 eV (1.7%), where the percentages are of those energies' mean size. The clean slab has no moment in rev-vdW-DF2, but r²SCAN+rVV10 has a magnetic state that is 2 meV an atom lower, which isn't used.", "method": "Plane-wave PAW DFT in our DFT code. rev-vdW-DF2 made the structures and vibrations, from starts that learned potentials proposed, and r²SCAN+rVV10, optB88-vdW and RPBE are single points on those structures. optB88-vdW is close kin to rev-vdW-DF2, so their agreement shows little, and RPBE has no dispersion, so it binds large fragments too weakly. A star marks what is adsorbed. Each fragment is alone in its cell on a clean face, where a film that grows is crowded and rough. Energies are electronic, with no zero-point energy unless they say so. The slab is Rh72, with its lowest 36 atoms held, in a cell of 1.07 nm² by 25 Å, with a dipole correction. Its k-mesh is 2×2 shifted for structures and 3×3 for energies, which are extrapolated from a Gaussian smearing of 0.2 eV. Each energy had a search for lower electronic states. rev-vdW-DF2's also tested for a magnet, and the other methods have spin only where it found one. Wavenumbers are with the slab held still, so by the reduced mass the stretch of a bond to one of its atoms is too low, by up to about half where that atom is much the lighter. Reactants and products are each at their lowest found, and apart, from runs that aren't among those timed here. Atoms count as bonded within 1.22 times the sum of their covalent radii plus 0.1 Å, and hollows of different stacking aren't told apart.", "search": "The learned potential PET-MAD began 18 scans and 40 guesses with the bonds half made, and refined the lowest, which it also tried at 24 other places. Another learned potential climbed from 32 copies of the lowest tops. DFT tried 2 of the lowest paths, and a lower one may exist. Moves between sites and conformers are taken to be faster than the step. One calculator jumped between all these structures, which is the likely cause of any warning on its trajectory's energy.", "known_errors": ["Against 15 barriers of small molecules on Ru, Rh, Ir and NiAl, derived from measurements (three are those of functionals that match molecular beams, one of them RPBE), the mean absolute error was 0.41 eV (46% of the mean size) in rev-vdW-DF2, 0.50 (55%) in r²SCAN+rVV10, 0.35 (39%) in optB88-vdW and 0.16 (18%) in RPBE. On average rev-vdW-DF2 put the 7 from the gas 0.56 eV (77%) too low, the 5 splittings on the surface 0.29 eV (31%) too low and the 3 recombinations 0.28 eV (22%) too high. In rev-vdW-DF2, 29 differences between them of over 0.2 eV (0.87 on average) were 58% off, and 86% had the right sign. So rev-vdW-DF2 missed our pass mark (0.2 eV and 25%, with differences under 50% off and 85% right in sign). RPBE met it. Trends between faces are barely tested. No measured case had a halogen, a precursor or a large ligand, or was on Mo or a silicide.", "A random 162 steps were searched again on PET-MAD alone, about three times as hard and from another seed. In rev-vdW-DF2 its top was over 0.1 eV lower (about 14% of a typical barrier) in 24, and that much higher in 11. Only 10 of the lower ones were converged saddles that lead to the products, and those were at most 0.5 eV lower.", "As a test of the program alone, VASP made r²SCAN+rVV10 single points on the same structures for 1099 steps of smaller fragments without spin. Its barriers differed from our DFT code's by a mean 0.004 eV (0.6% of their mean size), and by at most 0.03."], "outcome": "The top is a saddle that was converged on DFT's forces, with a negative curvature along its mode. DFT relaxations from its two sides gave the structures before and after it. Those could stop at 0.05 eV/Å, so either may be a shelf and no true minimum.", "top_above_the_reactants_eV": {"rev-vdW-DF2": 1.42, "r²SCAN+rVV10": 1.47, "optB88-vdW": 1.43, "RPBE": 1.64, "range": "0.22 eV, 15% of their mean size (0.05 eV without RPBE)"}, "reaction_energy_eV": {"rev-vdW-DF2": -0.66, "r²SCAN+rVV10": -0.71, "optB88-vdW": -0.68, "RPBE": -0.7, "range": "0.05 eV, 7% of their mean size (0.05 eV without RPBE)", "signs": "agree"}, "rates": {"about": "By transition-state theory, at kT/h over the highest in free energy of the top and the two sides, with no tunnelling, diffusion or count of equivalent paths. Where two fragments meet, a constant is per site, and is to be multiplied by both coverages. The adsorbate's atoms vibrate harmonically on a rigid slab, with imaginary modes and those under 50 cm⁻¹ raised to that, which understates the entropy of what is loosely bound.", "°C": [200, 300, 400], "forward": {"rev-vdW-DF2_zero_point_change_to_the_top_eV": -0.11, "rev-vdW-DF2_prefactor_over_the_top_at_300_°C_per_s": "4.2e+12", "log10_rate_constant_per_s": {"rev-vdW-DF2": [-1.4, 1.0, 2.8], "r²SCAN+rVV10": [-1.9, 0.7, 2.5], "optB88-vdW": [-1.6, 1.0, 2.7], "RPBE": [-3.7, -0.8, 1.2], "range": [2.3, 1.8, 1.6], "range_without_RPBE": [0.5, 0.3, 0.3]}}, "backward": {"rev-vdW-DF2_zero_point_change_to_the_top_eV": -0.14, "rev-vdW-DF2_prefactor_over_the_top_at_300_°C_per_s": "2.3e+12", "log10_rate_constant_per_s": {"rev-vdW-DF2": [-8.3, -4.7, -2.1], "r²SCAN+rVV10": [-9.3, -5.5, -2.8], "optB88-vdW": [-8.6, -5.0, -2.4], "RPBE": [-11.0, -6.9, -4.1], "range": [2.7, 2.2, 2.0], "range_without_RPBE": [1.0, 0.8, 0.7]}}}, "in_rev-vdW-DF2": {"apart": {"CHCHCHCCHCHC*": "C to 3 Rh (×2); C to 1 Rh (×4); C to 2 Rh; H to 1 Rh", "O*": "O to 2 Rh", "CCHCHCCHCHC*": "C to 3 Rh (×2); C to 1 Rh (×4); C to 2 Rh", "OH*": "O to 2 Rh"}, "along_the_path": {"before": {"eV_against_the_top_on_the_structures_mesh": -1.15, "parting_C11–H12_Å": 1.11, "forming_H12–O13_Å": 3.35, "bonded": "C to 3 Rh; C to 1 Rh (×3); C to 2 Rh (×3); O to 2 Rh"}, "top": {"eV_against_the_top_on_the_structures_mesh": 0.0, "parting_C11–H12_Å": 1.34, "forming_H12–O13_Å": 1.25, "bonded": "C to 3 Rh; C to 1 Rh (×3); C to 2 Rh (×3); O to 2 Rh"}, "after": {"eV_against_the_top_on_the_structures_mesh": -0.44, "parting_C11–H12_Å": 2.27, "forming_H12–O13_Å": 0.98, "bonded": "C to 3 Rh; C to 1 Rh (×4); C to 2 Rh (×2); O to 2 Rh"}}, "at_the_top": {"bonds_to_the_slab_Å": {"C1–Rh(s)": [1.96, 2.0, 2.01], "C2–Rh(s)": [2.25], "C4–Rh(s)": [2.26, 2.52], "C6–Rh(s)": [2.05, 2.08], "C7–Rh(s)": [2.29], "C9–Rh(s)": [2.23], "C11–Rh(s)": [1.99, 2.01], "O13–Rh(s)": [1.97, 2.02]}, "own_bonds_Å": {"C1–C2": 1.45, "C2–C4": 1.44, "C4–C6": 1.47, "C6–C7": 1.46, "C7–C9": 1.43, "C9–C11": 1.44, "C11–H12": 1.34, "H12–O13": 1.25}, "bader_charge_e": -1.38, "bader_charges_e": {"C1": -0.33, "C2": -0.07, "C4": -0.1, "C6": -0.18, "C7": -0.06, "C9": -0.07, "C11": -0.38, "O13": -0.81}, "work_function_eV": {"clean": 5.15, "with_it": 4.59}, "d_band_centre_of_the_bonded_atoms_when_clean_eV": -1.77, "largest_move_of_a_slab_atom_Å": 0.32, "wavenumbers_cm-1": "1373i 175 248 287 305 312 326 337 346 359 405 451 476 485 513 536 555 658 720 747 765 853 869 937 994 1032 1077 1101 1137 1169 1229 1286 1306 1331 1346 2996 3006 3021 3025", "structure_Å": "C1 0.00 0.00 0.20; C2 -0.62 -0.88 1.17; H3 -1.27 -0.44 1.94; C4 -0.03 -2.17 1.40; H5 -0.17 -2.60 2.40; C6 1.18 -2.63 0.70; C7 2.49 -2.33 1.28; H8 2.50 -1.54 2.05; C9 3.61 -3.21 1.23; H10 4.40 -3.05 1.97; C11 3.55 -4.48 0.56; H12 4.55 -5.33 0.83; O13 5.43 -6.19 0.65; Rh(s) -0.61 -0.82 -1.52; Rh(s) -0.28 1.76 -0.61; Rh(s) 1.85 0.05 -0.58; Rh(s) -1.88 -2.41 0.12; Rh(s) 0.17 -4.28 0.04; Rh(s) 1.50 -2.51 -1.35; Rh(s) 3.90 -1.74 -0.41; Rh(s) 3.65 -4.22 -1.41; Rh(s) 2.21 -5.91 0.06; Rh(s) 5.77 -5.89 -1.32; Rh(s) 4.29 -7.67 0.02"}}, "run_times": ["a search for a fragment's poses with the learned potential PET-MAD (84 atoms): 955 s on 16 vCPUs (AMD EPYC).", "a search for a step's saddles with the learned potential PET-MAD (85 atoms): 2,421 s on 16 vCPUs (Intel Xeon).", "rev-vdW-DF2 search for a saddle and its ends in our DFT code, with the learned potential PET-MAD choosing the steps (85 atoms): 691 s on 16 vCPUs (AMD EPYC).", "rev-vdW-DF2 relaxation of a slab in our DFT code (72 atoms): 34 s on 16 vCPUs (AMD EPYC).", "rev-vdW-DF2 single point on a slab in our DFT code, with a search for lower electronic states, 3 runs (72 to 85 atoms): 25 to 1,015 s each on 16 vCPUs (AMD EPYC, Intel Xeon).", "r²SCAN+rVV10 single point on a slab in our DFT code, with a search for lower electronic states, 2 runs (72 to 85 atoms): 122 to 197 s each on 16 vCPUs (AMD EPYC).", "optB88-vdW single point on a slab in our DFT code, with a search for lower electronic states, 2 runs (72 to 85 atoms): 38 to 56 s each on 16 vCPUs (AMD EPYC).", "RPBE single point on a slab in our DFT code, with a search for lower electronic states, 2 runs (72 to 85 atoms): 29 to 106 s each on 16 vCPUs (AMD EPYC, Intel Xeon).", "searches for saddles and their ends with a learned potential, and not DFT (85 atoms): 22 s on one shared H100.", "rev-vdW-DF2 force constants of an adsorbate by finite differences in our DFT code, 3 runs (85 atoms): 498 to 2,110 s each on 16 vCPUs (AMD EPYC, Intel Xeon)."]}